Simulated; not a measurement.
{"formula": "C9H12O4", "space_group": "P-1", "property": "spin–orbit splittings at the band edges", "method": {"name": "r²SCAN with spin–orbit coupling", "program": "dft", "known_error": "In our tests on 11 semiconductors with no atom heavier than tellurium, r²SCAN's split-off energies were typically 5% under the measured ones (in Carrier and Wei, arXiv:cond-mat/0403409), while its gaps are usually too narrow, and its spin splittings have had only one test against measurement (Sakano et al., arXiv:1205.3005)."}, "notes": ["The bands, and so the gap, were made self-consistent with spin–orbit coupling, with no atom moved.", "The crystal has an inversion, which with time reversal keeps every level twofold, so no band's spins are split.", "Coordinates of k are in the reciprocal axes of the conventional cell.", "The remaining notes are on the crystal's structure and ground state.", "In a crystal of molecules, the gap in r²SCAN+rVV10 was typically 35 to 45% narrower than by G₀W₀ in our tests."], "structure": {"cell": {"a": 6.421, "b": 6.846, "c": 10.689, "alpha": 75.34, "beta": 85.48, "gamma": 71.15}, "sites": [["C", "2i", 0.0326, 0.4143, 0.2242], ["C", "2i", 0.0526, 0.4164, 0.7018], ["C", "2i", 0.0661, 0.7631, 0.7373], ["C", "2i", 0.1783, 0.4263, 0.1291], ["C", "2i", 0.3057, 0.3265, 0.7066], ["C", "2i", 0.3166, 0.671, 0.7492], ["C", "2i", 0.3883, 0.1845, 0.6122], ["C", "2i", 0.3899, 0.1858, 0.8398], ["C", "2i", 0.4076, 0.5088, 0.6678], ["H", "2i", -0.0193, 0.2882, 0.7364], ["H", "2i", 0.0004, 0.878, 0.7965], ["H", "2i", 0.0072, 0.4873, 0.5999], ["H", "2i", 0.0245, 0.8479, 0.6361], ["H", "2i", 0.2422, 0.5596, 0.1011], ["H", "2i", 0.2374, 0.3017, 0.0773], ["H", "2i", 0.3462, 0.9605, 0.9753], ["H", "2i", 0.3631, 0.5967, 0.8505], ["H", "2i", 0.3933, 0.7961, 0.7182], ["H", "2i", 0.365, 0.5875, 0.5662], ["H", "2i", 0.3541, 0.0201, 0.4349], ["H", "2i", 0.4135, 0.5565, 0.3242], ["O", "2i", 0.2704, 0.1765, 0.53], ["O", "2i", 0.2776, 0.0556, 0.8901], ["O", "2i", 0.4017, 0.9239, 0.3731], ["O", "2i", 0.4495, 0.808, 0.1082]], "relaxed_in": "r²SCAN+rVV10", "starting_structure": "a measured one from the Crystallography Open Database"}, "values": {"r²SCAN_gap_without_the_coupling_eV": 3.72, "r²SCAN_gap_with_the_coupling_eV": 3.72, "valence_top_at": "Γ", "conduction_bottom_at": "zone-boundary point k = (0.5, 0.5, 0)", "valence_spin_splitting_meV": 0, "valence_spin_splitting_coefficient_α_eV_Å": 0, "conduction_spin_splitting_meV": 0, "conduction_spin_splitting_coefficient_α_eV_Å": 0}, "ground_state": {"method": "r²SCAN+rVV10", "program": "dft", "energy_above_hull_meV_per_atom": 150, "magnetic_order": "none"}, "notes_on_the_results": {"notes": ["Without the coupling, neither edge is a threefold level that lies clear of the other bands, so no split-off energy is given.", "The remaining notes are on the crystal's structure and ground state.", "Its volume ends 9% smaller than in the measured structure from which it began. The calculation leaves out thermal and zero-point expansion."]}, "run_times": {"this_property": ["r²SCAN single point, 2 runs (50 atoms): 6 s (24 k-points) and 14 s (90 k-points) on 16 vCPUs (AMD EPYC).", "r²SCAN single point with band energies, 3 runs (50 atoms, 24 k-points): from 9 s (bands at 29 k-points) to 18 s (bands at 114 k-points) on 16 vCPUs (AMD EPYC), summing to 38 s.", "r²SCAN+SOC single point with band energies (50 atoms, 24 k-points, with a search for the band edges over many further k-points): 23 s on 16 vCPUs (AMD EPYC).", "Together these used 22 vCPU-minutes."]}}